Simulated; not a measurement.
{"formula": "As2SeS2", "space_group": "P2_1/c", "property": "point defect", "of": {"defect": "S vacancy", "site": ["S", "4e", 0.3688, 0.6313, 0.3831]}, "method": {"name": "HSE06 supercell at one k-point, with the atoms held where r²SCAN+rVV10 left them after a search in PBEsol, and corrected for its size", "program": "VASP 6.6.1, with our DFT code for the band gap and the permittivities, and pydefect 0.10.1 for the correction", "known_error": "Seven anion vacancies' levels were 0.5 eV from measured ones on average."}, "notes": ["The remaining notes are on the crystal's structure and ground state.", "The gap in r²SCAN+rVV10 is typically 20 to 30% too narrow, by our tests."], "caution": "Some of these results are doubtful; see the notes after them.", "structure": {"cell": {"a": 4.483, "b": 9.458, "c": 11.921, "beta": 107.48}, "sites": [["As", "4e", 0.053, 0.1288, 0.2785], ["As", "4e", 0.2881, 0.673, 0.9833], ["Se", "4e", 0.1802, 0.0825, 0.6633], ["S", "4e", 0.0602, 0.7044, 0.5987], ["S", "4e", 0.3688, 0.6313, 0.3831]], "relaxed_in": "r²SCAN+rVV10", "starting_structure": "a calculated one from the Alexandria database"}, "values": {"host_band_gap_eV": 1.79, "stable_charges": [2, 0], "further_charges_may_be_stable": true, "transition_levels": [{"charges": "+2/0", "above_valence_band_eV": 0.45, "below_conduction_band_eV": 1.35}]}, "ground_state": {"method": "r²SCAN+rVV10", "program": "our DFT code", "energy_above_hull_meV_per_atom": 20, "magnetic_order": "none"}, "notes_on_the_results": {"notes": ["Charges from +2 to 0 were calculated, in a supercell of 60 atoms whose images lie 9.5 Å apart. There, at one mean-value k-point, away from Γ, VASP relaxed eight defect structures with PBEsol, and then, with r²SCAN+rVV10, the best at each charge that the defect held. A relaxation stops, often at its first step in the second functional, once it is predicted to gain under 4 meV more in the first or 8 meV in the second, and that gain is counted. One that runs out of steps may have up to 50 meV left. The size correction (after Kumagai and Oba) uses a static permittivity of 7.8 to 15.4 by axis. Of two sites it is on the one that is lowest at a charge of +2, by 0.05 eV in PBEsol. Its other charges were started only there, and on another site its levels may differ.", "VASP then ran HSE06 on three of the defect's structures and on the perfect cell, with the atoms held. Those are the states that were stable in r²SCAN or might become so, and the hybrid hasn't tested any other charge. The valence-band top is the perfect cell's highest level, moved by r²SCAN's step from its k-point to the true top, and the gap of 1.8 eV is HSE06's by our DFT code.", "As the Fermi level rises through the gap, the defect's charge seems to go from +2 to 0. (+2/0) lies 0.45 eV above the valence-band top and 1.35 eV below the conduction-band bottom. It takes more than one electron at once, but there the charge +1 lies 0.02 eV higher, so near that a negative U isn't shown. No negative state was found to be stable in the gap.", "Counting from the valence-band top, the study from r²SCAN+rVV10's energies, in the same gap, has (+2/0) at 0.44 eV.", "At a charge of +2, its 2 nearest As (at first 2.26 to 2.29 Å away) move by 0.5 to 0.8 Å outwards. At a charge of 0, its 2 nearest As (at first 2.26 to 2.29 Å away) move by up to 0.7 Å inwards.", "No run was made at a negative charge, since the search stops where PBEsol shows no level of the defect's own for more electrons, so such a state isn't ruled out.", "The study in r²SCAN has these doubts, which the hybrid hasn't tested. A separate search, for the crystal's doping limits, found this defect lower, with a formation energy at the valence-band top of 4.02 eV at a charge of −2, though perhaps on another site. So a stable charge or a level may be missing or wrong here.", "The remaining notes are on the crystal's structure and ground state.", "The crystal lies 20 meV per atom above another structure of this formula, one from our own calculations in space group P2_1/c too but with its atoms arranged differently."]}, "run_times": {"this_property": ["Our DFT code, r²SCAN single point, 2 runs (20 atoms): 12 s (20 k-points) and 32 s (84 k-points) on 4 vCPUs (Intel Xeon 6975P-C).", "Our DFT code, r²SCAN single point with band energies, 2 runs (20 atoms, 20 k-points): 24 s (bands at 19 k-points) and 32 s (bands at 63 k-points) on 4 vCPUs.", "Our DFT code, r²SCAN single point with band energies (20 atoms, 48 k-points, bands at 4 k-points): 7 s on 16 vCPUs (AMD EPYC).", "Our DFT code, HSE06 single point with band energies (20 atoms, 45 k-points, bands at 2 k-points): 4.6 min on 32 vCPUs (AMD EPYC).", "Our DFT code, r²SCAN DFPT Γ-point phonons, permittivity and Born charges with their ground state (20 atoms, 48 k-points, further k-points of its own for the field's response): 8 s on one H100 GPU.", "pydefect, finite-size charge corrections, 9 runs: 2 to 3 s each on 4 vCPUs (Intel Xeon), summing to 22 s.", "Its runs, timed or not, include those on the perfect crystal, and the semilocal search for the defect's structures."]}}